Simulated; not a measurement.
{"formula": "LaAg5Cl8", "space_group": "I-4", "property": "spin–orbit splittings at the band edges", "method": {"name": "r²SCAN with spin–orbit coupling", "program": "dft", "known_error": "In our tests on 11 semiconductors with no atom heavier than tellurium, r²SCAN's split-off energies were typically 5% under the measured ones (in Carrier and Wei, arXiv:cond-mat/0403409), while its gaps are usually too narrow, and its spin splittings have had only one test against measurement (Sakano et al., arXiv:1205.3005)."}, "notes": ["The bands, and so the gap, were made self-consistent with spin–orbit coupling, with no atom moved.", "Coordinates of k are in the reciprocal axes of the conventional cell.", "The remaining notes are on the crystal's structure and ground state.", "r²SCAN puts Cu's and Ag's filled d levels too high, so such a compound's gap is typically 1 to 2 eV too narrow, and can close."], "structure": {"cell": {"a": 8.767, "c": 8.317}, "sites": [["Ag", "2a", 0, 0, 0], ["Ag", "8g", 0.1188, 0.2465, 0.6498], ["La", "2c", 0, 0.5, 0.25], ["Cl", "8g", 0.0261, 0.3029, 0.9456], ["Cl", "8g", 0.0475, 0.1946, 0.3383]], "relaxed_in": "r²SCAN", "starting_structure": "a calculated one from the Alexandria database"}, "values": {"r²SCAN_gap_without_the_coupling_eV": 2.48, "r²SCAN_gap_with_the_coupling_eV": 2.45, "valence_top_at": "zone-boundary point k = (0.5, 0.5, 0.5)", "conduction_bottom_at": "Γ", "valence_spin_splitting_meV": 23, "conduction_spin_splitting_meV": 0, "conduction_spin_splitting_coefficient_α_eV_Å": "under 0.05"}, "ground_state": {"method": "r²SCAN", "program": "dft", "energy_above_hull_meV_per_atom": 37, "magnetic_order": "none"}, "notes_on_the_results": {"notes": ["Without the coupling, neither edge is a threefold level that lies clear of the other bands, so no split-off energy is given.", "Spins at the valence edge: the band's two branches lie 23 meV apart, with their spins along [0 0 1]. The edge is a valley away from the k-points at which time reversal makes them meet, so it has no linear coefficient. Of such points the band comes nearest to the edge at the zone-boundary point k = (0.5, 0.5, 0), 35 meV lower, near which its branches part by 2αk, with α of 0.06 eV Å roughly along [1 3 0] and under 0.05 across it.", "Spins at the conduction edge: the band's two branches lie within 1 meV of each other. Near Γ they have no splitting that is linear in k, or one with a coefficient under 0.05 eV Å."]}, "run_times": {"this_property": ["r²SCAN+SOC single point with band energies (14 atoms, 3×3×3 k-mesh, with a search for the band edges over many further k-points): 36 s on 16 vCPUs (Intel Xeon)."]}}